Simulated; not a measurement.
{"formula": "CsGdMo2O8", "space_group": "P2/c", "property": "phonon spectrum", "method": {"name": "harmonic phonons by finite displacements in r²SCAN", "program": "The DFT code for the forces and phonopy 4.13 for the interpolation, with our own scripts for the force constants and sums", "known_error": "In our tests of r²SCAN on magnetic insulators, mostly with a U, the highest optical frequency at Γ, without any longitudinal shift, was typically 1% from the measured one and at worst 35% (17 crystals), and the entropy, which lacks the spins' part, up to 22% too low (4)."}, "notes": ["The force constants are from frozen waves at 8 distinct wavevectors, on a superlattice that is at least 10 Å across.", "The LO–TO splitting is from Born charges and ε∞ found by perturbation theory with PBEsol+U, on the crystal as relaxed in PBEsol+U, with a U of 4.38 eV on Mo, so the longitudinal modes and the highest frequency are less sure than the rest.", "The sums over the modes are given whether or not the crystal survives to each temperature, and leave out anharmonicity, thermal expansion and the spins' part.", "An instability between the calculated wavevectors could be missed, as could a weak one to a uniform strain.", "The Debye temperature is that of a Debye spectrum with the same mean frequency, and can lie far from the usual one, which rests on the sound waves.", "The dispersion's lines are in the reciprocal axes of the conventional cell, and run from Γ up to the wave that doubles the primitive cell. A point with * is interpolated, which is least sure for the lowest branches, and can make a real mode imaginary. At ζ = 0 the longitudinal modes have their shift for that direction.", "Wavevectors q are in the reciprocal axes of the conventional cell.", "The remaining notes are on the crystal's structure and ground state.", "In a wide-gap oxide of Ti, V, Nb, Ta, Mo or W, the gap in r²SCAN is typically 0 to 15% below the measured edge of absorption, by our tests.", "r²SCAN can choose the wrong magnetic order, or give one to a crystal that really has none."], "caution": "Some of these results are doubtful; see the notes after them.", "values": {"has_imaginary_modes": null, "highest_frequency_cm-1": 969, "optical_frequencies_at_gamma_cm-1": [35, 43, 48, 50, 57, 66, 68, 81, 88, 95, 98, 99, 104, 118, 124, 127, 127, 128, 135, 136, 155, 160, 163, 167, 171, 179, 200, 212, 218, 220, 240, 251, 258, 261, 298, 313, 314, 323, 345, 351, 352, 356, 361, 370, 373, 374, 390, 391, 395, 402, 417, 433, 448, 705, 725, 726, 738, 755, 762, 819, 831, 851, 867, 874, 875, 931, 931, 949, 969], "frequencies_at_zone_boundary_cm-1": {"q = (1/2, 0, 0)": [12, 19, 38, 40, 40, 47, 50, 54, 67, 71, 83, 89, 90, 94, 99, 112, 112, 117, 124, 127, 127, 132, 137, 150, 159, 168, 168, 173, 192, 200, 215, 216, 218, 241, 249, 259, 263, 298, 313, 323, 325, 346, 348, 351, 355, 361, 370, 374, 376, 390, 391, 396, 405, 417, 442, 445, 706, 726, 738, 745, 755, 762, 822, 855, 862, 868, 871, 874, 940, 942, 966, 968], "q = (0, 0, 1/2)": [28, 28, 42, 42, 47, 47, 60, 60, 65, 65, 69, 69, 103, 103, 108, 108, 125, 125, 140, 140, 147, 147, 154, 154, 165, 165, 193, 193, 197, 197, 209, 209, 223, 223, 225, 225, 281, 281, 308, 308, 333, 333, 351, 351, 353, 353, 379, 379, 388, 388, 399, 399, 425, 425, 428, 428, 710, 710, 734, 734, 798, 798, 841, 841, 870, 870, 876, 876, 931, 931, 958, 958], "q = (1/2, 1/2, 0)": [30, 37, 49, 49, 50, 50, 56, 58, 70, 78, 89, 99, 101, 105, 107, 111, 117, 120, 123, 125, 133, 135, 143, 151, 152, 169, 171, 188, 196, 200, 208, 212, 228, 234, 243, 251, 262, 272, 288, 298, 318, 346, 348, 349, 356, 375, 378, 379, 385, 394, 401, 402, 413, 414, 429, 430, 699, 710, 754, 786, 791, 796, 808, 823, 833, 846, 875, 922, 941, 942, 942, 945], "q = (0, 1/2, 0)": [32, 38, 46, 48, 53, 55, 55, 58, 70, 78, 95, 96, 102, 104, 108, 112, 116, 119, 121, 133, 133, 139, 148, 151, 155, 169, 172, 184, 188, 200, 204, 213, 224, 236, 243, 255, 256, 268, 288, 298, 317, 346, 348, 355, 356, 375, 378, 381, 383, 393, 401, 402, 414, 419, 428, 430, 701, 711, 751, 784, 791, 796, 800, 829, 835, 840, 876, 927, 931, 937, 948, 951], "q = (1/2, 0, 1/2)": [33, 33, 40, 40, 47, 47, 56, 56, 67, 67, 73, 73, 97, 97, 112, 112, 117, 117, 138, 138, 142, 142, 160, 160, 166, 166, 190, 190, 195, 195, 214, 214, 220, 220, 229, 229, 285, 285, 309, 309, 324, 324, 346, 346, 356, 356, 379, 379, 388, 388, 399, 399, 426, 426, 428, 428, 715, 715, 733, 733, 803, 803, 836, 836, 865, 865, 870, 870, 948, 948, 950, 950], "q = (0, 1/2, 1/2)": [43, 43, 51, 51, 60, 60, 70, 70, 83, 83, 89, 89, 101, 101, 113, 113, 119, 119, 129, 129, 147, 147, 156, 156, 178, 178, 187, 187, 198, 198, 204, 204, 220, 220, 231, 231, 261, 261, 308, 308, 315, 315, 351, 351, 354, 354, 382, 382, 391, 391, 413, 413, 418, 418, 424, 424, 707, 707, 774, 774, 781, 781, 801, 801, 865, 865, 894, 894, 934, 934, 950, 950], "q = (1/2, 1/2, 1/2)": [46, 46, 51, 51, 55, 55, 67, 67, 82, 82, 88, 88, 103, 103, 110, 110, 122, 122, 128, 128, 145, 145, 154, 154, 181, 181, 187, 187, 201, 201, 205, 205, 218, 218, 230, 230, 264, 264, 308, 308, 316, 316, 351, 351, 353, 353, 380, 380, 390, 390, 411, 411, 418, 418, 425, 425, 706, 706, 776, 776, 781, 781, 808, 808, 856, 856, 896, 896, 941, 941, 943, 943]}, "dispersion_cm-1": {"(ζ, 0, 0)": {"ζ = 0": [0, 0, 0, 35, 43, 48, 50, 57, 68, 81, 83, 88, 96, 98, 99, 104, 118, 124, 127, 128, 128, 135, 136, 155, 160, 163, 170, 171, 180, 200, 212, 218, 220, 240, 251, 258, 261, 298, 314, 321, 323, 345, 351, 352, 356, 361, 370, 374, 376, 390, 391, 395, 402, 417, 441, 448, 705, 726, 738, 743, 755, 762, 819, 851, 864, 867, 874, 875, 931, 949, 962, 969], "ζ = 1/4*": [9, 12, 26, 37, 43, 47, 48, 56, 70, 77, 82, 88, 94, 95, 99, 107, 114, 123, 127, 127, 128, 131, 137, 152, 159, 169, 169, 170, 186, 200, 214, 216, 218, 241, 253, 256, 263, 298, 314, 323, 324, 347, 350, 351, 356, 361, 370, 374, 376, 390, 391, 396, 404, 417, 441, 446, 706, 726, 738, 744, 755, 762, 820, 852, 865, 866, 873, 875, 934, 947, 964, 969], "ζ = 1/2": [12, 19, 38, 40, 40, 47, 50, 54, 67, 71, 83, 89, 90, 94, 99, 112, 112, 117, 124, 127, 127, 132, 137, 150, 159, 168, 168, 173, 192, 200, 215, 216, 218, 241, 249, 259, 263, 298, 313, 323, 325, 346, 348, 351, 355, 361, 370, 374, 376, 390, 391, 396, 405, 417, 442, 445, 706, 726, 738, 745, 755, 762, 822, 855, 862, 868, 871, 874, 940, 942, 966, 968]}, "(0, ζ, 0)": {"ζ = 0": [0, 0, 0, 35, 43, 50, 52, 57, 66, 68, 81, 88, 95, 98, 99, 107, 118, 124, 127, 127, 128, 135, 136, 155, 162, 167, 171, 179, 200, 200, 212, 218, 220, 240, 258, 261, 270, 298, 313, 314, 323, 345, 351, 352, 356, 361, 370, 373, 374, 390, 391, 398, 402, 417, 433, 448, 725, 726, 738, 755, 757, 762, 819, 831, 867, 874, 875, 907, 931, 936, 949, 969], "ζ = 1/4*": [28, 37, 38, 40, 48, 55, 60, 61, 65, 70, 72, 92, 98, 104, 108, 114, 117, 121, 123, 126, 129, 136, 136, 149, 166, 174, 175, 181, 190, 198, 207, 216, 222, 246, 247, 252, 265, 283, 292, 314, 320, 345, 351, 355, 357, 371, 374, 379, 380, 385, 391, 402, 409, 424, 431, 436, 709, 713, 747, 769, 770, 784, 810, 830, 855, 858, 873, 919, 931, 936, 949, 960], "ζ = 1/2": [32, 38, 46, 48, 53, 55, 55, 58, 70, 78, 95, 96, 102, 104, 108, 112, 116, 119, 121, 133, 133, 139, 148, 151, 155, 169, 172, 184, 188, 200, 204, 213, 224, 236, 243, 255, 256, 268, 288, 298, 317, 346, 348, 355, 356, 375, 378, 381, 383, 393, 401, 402, 414, 419, 428, 430, 701, 711, 751, 784, 791, 796, 800, 829, 835, 840, 876, 927, 931, 937, 948, 951]}, "(0, 0, ζ)": {"ζ = 0": [0, 0, 0, 35, 43, 48, 51, 57, 67, 68, 81, 88, 98, 99, 104, 104, 118, 124, 127, 128, 135, 136, 155, 158, 160, 163, 167, 171, 179, 200, 212, 218, 220, 240, 251, 258, 261, 298, 313, 314, 323, 345, 352, 356, 360, 361, 373, 374, 390, 391, 395, 395, 402, 417, 433, 448, 705, 725, 726, 738, 755, 819, 830, 851, 867, 870, 874, 875, 931, 931, 949, 969], "ζ = 1/4*": [12, 21, 35, 37, 38, 52, 54, 56, 62, 66, 76, 88, 99, 103, 104, 106, 123, 124, 133, 134, 139, 141, 152, 160, 163, 167, 172, 178, 184, 201, 209, 215, 220, 235, 241, 247, 264, 299, 303, 317, 322, 350, 350, 352, 352, 360, 377, 383, 385, 385, 391, 403, 413, 418, 432, 442, 706, 718, 728, 737, 772, 813, 833, 848, 868, 873, 874, 875, 931, 931, 952, 965], "ζ = 1/2": [28, 28, 42, 42, 47, 47, 60, 60, 65, 65, 69, 69, 103, 103, 108, 108, 125, 125, 140, 140, 147, 147, 154, 154, 165, 165, 193, 193, 197, 197, 209, 209, 223, 223, 225, 225, 281, 281, 308, 308, 333, 333, 351, 351, 353, 353, 379, 379, 388, 388, 399, 399, 425, 425, 428, 428, 710, 710, 734, 734, 798, 798, 841, 841, 870, 870, 876, 876, 931, 931, 958, 958]}}, "density_of_states": {"bin_width_cm-1": 50, "percent_of_modes": [7, 11, 14, 9, 9, 4, 6, 11, 7, 0, 0, 0, 0, 0, 4, 4, 4, 4, 5, 2]}, "mean_frequency_cm-1": 352, "mean_frequency_by_element_cm-1": {"Cs": 53, "Gd": 128, "Mo": 284, "O": 434}, "debye_temperature_of_the_mean_frequency_K": 674, "widest_gap_cm-1": 251, "branch_groups": [{"branches": 56, "range_cm-1": [0, 448], "kinetic_energy_percent": {"O": 62, "Mo": 17, "Cs": 11, "Gd": 11}}, {"branches": 16, "range_cm-1": [699, 969], "kinetic_energy_percent": {"O": 85, "Mo": 15}}], "zero_point_energy_meV_per_atom": 65.4, "vibrational_free_energy_meV_per_atom": {"50 K": 65, "100 K": 62, "200 K": 47, "298 K": 25, "600 K": -78, "1000 K": -270}, "vibrational_entropy_J_per_K_mol_atoms": {"50 K": 3.5, "100 K": 8.9, "200 K": 18.0, "298 K": 25.0, "600 K": 39.8, "1000 K": 51.9}, "isochoric_heat_capacity_J_per_K_mol_atoms": {"50 K": 5.4, "100 K": 10.4, "200 K": 16.0, "298 K": 19.1, "600 K": 22.8, "1000 K": 24.1}, "isochoric_specific_heat_at_298_K_J_per_g_K": 0.375, "mean_on_site_force_constant_N_per_m": {"Cs": 25, "Gd": 200, "Mo": 916, "O": 249}, "rms_displacement_along_one_axis_at_298_K_Å": null, "rms_displacement_along_one_axis_at_0_K_Å": null, "rms_displacement_by_axis_at_298_K_Å": null}, "structure": {"cell": {"a": 9.663, "b": 5.067, "c": 8.094, "beta": 92.84}, "sites": [["Cs", "2e", 0, 0.0563, 0.25], ["Gd", "2f", 0.5, 0.9986, 0.25], ["Mo", "4g", 0.3044, 0.4792, 0.4881], ["O", "4g", 0.1409, 0.3851, 0.9762], ["O", "4g", 0.3134, 0.2656, 0.6625], ["O", "4g", 0.3138, 0.2624, 0.3162], ["O", "4g", 0.4324, 0.2528, 0.9961]], "relaxed_in": "r²SCAN", "starting_structure": "a calculated one from the Materials Project"}, "ground_state": {"method": "r²SCAN", "program": "dft", "energy_above_hull_meV_per_atom": 0, "magnetic_order": "antiferromagnetic", "kind_of_order_is_decided_in_this_method": false}, "notes_on_the_results": {"notes": ["The optical frequencies at Γ are without the shift of the longitudinal modes, which takes none above the highest.", "The zone's boundary is listed only where a wave doubles the cell. The softest mode there has 30% of its kinetic energy on Mo, 26% on Gd, 23% on Cs and 21% on O.", "A mode at Γ or on the zone's boundary is too soft, beside the calculation's noise, to be sure of its frequency or that it's real, so the displacements are unsettled and may be far off, and the sums at 50 to 200 K are less sure than the rest.", "The forces are those of its calculated antiferromagnetic order at 0 K.", "The remaining notes are on the crystal's structure and ground state.", "Learned potentials relaxed some other structures of this formula and put them higher, and DFT didn't calculate them, so one may still be lower.", "The magnetic order is undecided, since the lowest states are too close to rank with confidence."]}, "run_times": {"this_property": ["r²SCAN single point, 166 runs (spin-polarised): from 18 s (24 atoms, 32 k-points) to 2.0 min (48 atoms, 16 k-points) on 16 vCPUs, summing to 2.0 h.", "PBEsol+U single point (24 atoms, 24 k-points, spin-polarised): 26 s on 4 vCPUs (AMD EPYC).", "PBEsol+U single point (24 atoms, 96 k-points, spin-polarised): 28 s on 16 vCPUs (AMD EPYC).", "PBEsol+U relaxation (24 atoms, 24 k-points, spin-polarised, 8 steps): 31 s on 16 vCPUs (AMD EPYC).", "PBEsol+U single point with band energies, 2 runs (24 atoms, 96 k-points, spin-polarised): 38 s (bands at 25 k-points) and 67 s (bands at 69 k-points) on 16 vCPUs (AMD EPYC).", "PBEsol+U DFPT permittivity and Born charges with their ground state (24 atoms, 24 k-points, further k-points of its own for the field's response, spin-polarised): 63 s on 16 vCPUs (AMD EPYC).", "phonopy, phonon spectrum and thermal properties from given force constants (24 atoms): 8 s on 4 vCPUs (AMD EPYC).", "phonopy, phonon density of states from given force constants (24 atoms): 4 s on 4 vCPUs (AMD EPYC).", "phonopy, phonon dispersion from given force constants (24 atoms): 2 s on 4 vCPUs (AMD EPYC).", "Together these used 33 vCPU-hours."]}}